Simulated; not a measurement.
{"formula": "SrMnF4", "space_group": "I4_1/a", "property": "phonon spectrum", "method": {"name": "harmonic phonons by finite displacements in r²SCAN+U", "program": "Our DFT code for the forces and phonopy 4.13 for the interpolation, with our own scripts for the force constants and sums", "known_error": "In our tests of r²SCAN, 11 of 136 crystals with a measured structure had an imaginary mode, and in 7 crystals whose lowest mode was at 20i to 73i cm⁻¹, VASP's lay within 9 cm⁻¹ of it."}, "notes": ["The force constants are from frozen waves at 4 distinct wavevectors, on a superlattice that is at least 11 Å across.", "The LO–TO splitting is from Born charges and ε∞ found by perturbation theory in our DFT code with PBEsol+U, on the crystal as relaxed in PBEsol+U, with a U of 3.9 eV on Mn, so the longitudinal modes and the highest frequency are less sure than the rest.", "The optical frequencies at Γ are without the shift of the longitudinal modes.", "The zone's boundary is listed only where a wave doubles the cell.", "The dispersion's lines are in the reciprocal axes of the conventional cell, and run from Γ up to the wave that doubles the primitive cell. A point with * is interpolated, which is least sure for the lowest branches, and can make a real mode imaginary. At ζ = 0 the longitudinal modes have their shift for that direction.", "A negative frequency is an imaginary one.", "Wavevectors q are in the reciprocal axes of the conventional cell.", "The remaining notes are on the crystal's structure and ground state.", "In our tests on five chlorides and bromides, the gap in r²SCAN with a U was up to 1.5 eV too narrow. We have tested no fluoride, whose gap may be several eV too narrow.", "r²SCAN+U can choose the wrong magnetic order, or give one to a crystal that really has none."], "caution": "Some of these results are doubtful; see the notes after them.", "values": {"has_imaginary_modes": true, "most_imaginary_frequency_cm-1": -51, "most_imaginary_at": "q = (0, 0, 1)", "highest_frequency_cm-1": 469, "optical_frequencies_at_gamma_cm-1": [43, 44, 44, 64, 113, 113, 126, 148, 148, 152, 160, 167, 187, 187, 202, 223, 223, 234, 248, 248, 277, 277, 279, 286, 341, 365, 370, 370, 385, 397, 397, 419, 420], "highest_longitudinal_frequency_at_gamma_cm-1": 469, "frequencies_at_zone_boundary_cm-1": {"q = (0, 0, 1)": [-51, -51, 57, 57, 63, 63, 98, 98, 130, 130, 144, 144, 158, 158, 164, 164, 189, 189, 236, 236, 248, 248, 248, 248, 285, 285, 330, 330, 372, 372, 398, 398, 413, 413, 431, 431], "q = (1/2, 0, 1/2)": [-33, 36, 61, 67, 93, 106, 106, 112, 125, 128, 140, 143, 146, 157, 177, 189, 205, 207, 210, 221, 233, 241, 267, 270, 280, 285, 298, 320, 359, 368, 380, 388, 407, 429, 430, 455], "q = (1/2, 1/2, 0)": [56, 56, 75, 75, 95, 95, 108, 108, 115, 115, 126, 126, 153, 153, 177, 177, 226, 226, 230, 230, 255, 255, 273, 273, 278, 278, 295, 295, 369, 369, 373, 373, 417, 417, 433, 433]}, "dispersion_cm-1": {"(ζ, 0, 0)": {"ζ = 0": [0, 0, 0, 43, 44, 64, 103, 113, 113, 126, 148, 148, 152, 160, 167, 187, 195, 202, 223, 223, 234, 248, 277, 277, 279, 279, 286, 341, 365, 370, 385, 397, 397, 419, 420, 469], "ζ = 1/2*": [-34, 26, 61, 62, 100, 102, 104, 111, 125, 128, 140, 141, 151, 164, 176, 179, 197, 211, 215, 222, 232, 252, 255, 270, 280, 290, 293, 322, 359, 369, 380, 388, 406, 426, 432, 456], "ζ = 1": [-51, -51, 57, 57, 63, 63, 98, 98, 130, 130, 144, 144, 158, 158, 164, 164, 189, 189, 236, 236, 248, 248, 248, 248, 285, 285, 330, 330, 372, 372, 398, 398, 413, 413, 431, 431]}, "(ζ, ζ, 0)": {"ζ = 0": [0, 0, 0, 43, 44, 64, 103, 113, 113, 126, 148, 148, 152, 160, 167, 187, 195, 202, 223, 223, 234, 248, 277, 277, 279, 279, 286, 341, 365, 370, 385, 397, 397, 419, 420, 469], "ζ = 1/12*": [-12, 13, 25, 48, 58, 61, 102, 112, 117, 131, 144, 148, 153, 159, 162, 190, 194, 204, 221, 225, 233, 248, 276, 276, 278, 279, 286, 339, 366, 370, 385, 395, 398, 421, 421, 468], "ζ = 1/4*": [34, 34, 63, 64, 74, 98, 103, 103, 125, 129, 133, 147, 152, 156, 168, 178, 209, 212, 217, 233, 235, 254, 271, 275, 277, 277, 285, 324, 370, 370, 380, 383, 400, 422, 428, 458], "ζ = 1/2": [56, 56, 75, 75, 95, 95, 108, 108, 115, 115, 126, 126, 153, 153, 177, 177, 226, 226, 230, 230, 255, 255, 273, 273, 278, 278, 295, 295, 369, 369, 373, 373, 417, 417, 433, 433]}, "(0, 0, ζ)": {"ζ = 0": [0, 0, 0, 43, 44, 44, 99, 113, 113, 126, 148, 148, 152, 167, 178, 187, 187, 202, 223, 223, 234, 248, 248, 277, 277, 286, 336, 341, 370, 370, 385, 397, 397, 419, 420, 439], "ζ = 1/2*": [-27, -27, 40, 40, 53, 56, 94, 113, 113, 138, 138, 152, 153, 157, 172, 178, 178, 215, 220, 229, 229, 249, 249, 277, 281, 281, 334, 334, 371, 371, 397, 398, 398, 420, 423, 437], "ζ = 1": [-51, -51, 57, 57, 63, 63, 98, 98, 130, 130, 144, 144, 158, 158, 164, 164, 189, 189, 236, 236, 248, 248, 248, 248, 285, 285, 330, 330, 372, 372, 398, 398, 413, 413, 431, 431]}}, "density_of_states": {"bin_width_cm-1": 25, "percent_of_modes": [1, 3, 6, 6, 7, 9, 7, 4, 8, 7, 6, 8, 3, 1, 6, 5, 4, 6, 1], "percent_imaginary": 1.5}, "mean_frequency_cm-1": null, "zero_point_energy_meV_per_atom": null, "vibrational_entropy_J_per_K_mol_atoms": null, "isochoric_heat_capacity_J_per_K_mol_atoms": null}, "structure": {"origin_choice": 2, "cell": {"a": 5.546, "c": 11.447}, "sites": [["Sr", "4a", 0, 0.25, 0.125], ["Mn", "4b", 0, 0.25, 0.625], ["F", "16f", 0.1912, 0.004, 0.7203]], "relaxed_in": "r²SCAN+U (U = 1.7 eV on Mn)", "starting_structure": "a calculated one from the Alexandria database"}, "ground_state": {"method": "r²SCAN+U", "program": "our DFT code", "energy_above_hull_meV_per_atom": 30, "magnetic_order": "antiferromagnetic"}, "notes_on_the_results": {"notes": ["There are imaginary modes at 2 of the 4 wavevectors that were calculated. The lowest calculated mode is 51i cm⁻¹ at the zone-boundary point q = (0, 0, 1). It has 79% of its kinetic energy on F and 15% on Mn. F moves furthest. So the crystal would distort at 0 K, unless zero-point motion prevents it. Heat can make such a structure stable, which harmonic phonons can't show.", "The sums over the modes don't count as values, since they need every mode to be real. With every imaginary mode, which is 1.5% of all, taken as a real one of the same size, the sums over the zone give a mean frequency of 223 cm⁻¹, a zero-point energy of 41.5 meV per atom, and at 298 K an entropy of 29.4 and a heat capacity of 22.2 J/(K·mol of atoms). The lowest gap in the spectrum runs from 341 to 357 cm⁻¹.", "The forces are those of its calculated antiferromagnetic order at 0 K."]}, "run_times": {"this_property": ["Our DFT code, r²SCAN+U single point, 11 runs (12 atoms, 4×4×4 k-mesh, spin-polarised): 27 to 39 s each on 4 vCPUs (AMD EPYC), summing to 6.4 min.", "Our DFT code, r²SCAN+U single point, 32 runs (24 atoms, 32 k-points, spin-polarised): 16 to 26 s each on 16 vCPUs (AMD EPYC), summing to 12 min.", "Our DFT code, PBEsol+U single point, 2 runs (12 atoms, spin-polarised): 11 s (4×4×4 k-mesh) and 31 s (245 k-points) on 4 vCPUs (AMD EPYC).", "Our DFT code, PBEsol+U relaxation (12 atoms, 4×4×4 k-mesh, spin-polarised, 5 steps): 17 s on 4 vCPUs (AMD EPYC).", "Our DFT code, PBEsol+U single point with band energies (12 atoms, 245 k-points, bands at 50 k-points, spin-polarised): 9 s on 16 vCPUs (AMD EPYC).", "Our DFT code, PBEsol+U single point with band energies (12 atoms, 245 k-points, bands at 7 k-points, spin-polarised): 20 s on 4 vCPUs (AMD EPYC).", "Our DFT code, PBEsol+U DFPT permittivity and Born charges with their ground state (12 atoms, 4×4×4 k-mesh, further k-points of its own for the field's response, spin-polarised): 21 s on 16 vCPUs (AMD EPYC).", "phonopy, phonon spectrum and thermal properties from given force constants (12 atoms): 5 s on 4 vCPUs (AMD EPYC).", "phonopy, phonon density of states from given force constants (12 atoms): 3 s on 4 vCPUs (AMD EPYC).", "phonopy, phonon dispersion from given force constants (12 atoms): 1 s on 4 vCPUs (AMD EPYC).", "Together these used 3.7 vCPU-hours."]}}